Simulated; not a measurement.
{"material": "amorphous SiO₂/largely crystalline HfO₂ with an oxide layer of 75% Ce and 25% Sr", "family": "dipole layers between amorphous silica and largely crystalline hafnia", "design": {"dopant": "Sr", "codopant": "Ce", "share": 75}, "added_cations_1e14_per_cm2": {"Ce": 5.44, "Sr": 1.81}, "method": "Learned potentials made this structure. NEP89 quenched the two films, and PET-MAD relaxed them, and then, with every mass set to 25 u, melted the middle of the stack at 5000 K, held it at 3200 K for 4.5 ps, cooled it to 1400 K in 9 ps and then to 100 K, and relaxed it. r²SCAN at 500 eV (PAW, Γ point, dipole correction) then relaxed it for up to 12 steps, towards 0.12 eV/Å. Atoms tagged 0 stayed where the potentials put them, and those tagged 2 moved as one body. The undoped stacks' and crystalline oxides' values were calculated beforehand in the DFT code, with the same PAW files. A threshold shift is the vacuum step of a blank, which is the same stack with a layer of HfO₂, less this stack's.", "check_against_measurements": "This method missed its check: for six elements, differences between mean shifts were 0.32 V off, where 0.25 was allowed and predicting no change gives 0.44. That supports a large change's direction, and not its size. The other quantities are unchecked. No measured shift was compared for Ce. Measured with Sr alone, in other stacks: the most negative of five caps of unknown dose (Kirsch et al., Applied Physics Letters, 2008), whose shifts were 0.25 to 0.6 V in size (Sivasubramani et al., VLSI Symposium 2007).", "limits": "There is no silicon channel, gate metal or fixed charge, and the layer was put at the interface by hand. The potentials have no explicit long-range electrostatics. PET-MAD's energies favour large dipoles more than r²SCAN's do, so it probably exaggerates differences between layers. The slab's free faces can set its gap. The melt's height is fixed by an assumed volume for each oxide, which the added thickness mostly repeats.", "note": "This is one small glass. Its step scatters from glass to glass by 0.6 to 1.2 V, depending on the layer, so only the mean of many is a prediction. A state's shares are as the DFT code divides it among the atoms, and another division would give other shares.", "zero_of_the_shifts": "The blank only adds HfO₂ to HfO₂, which should shift nothing, yet its vacuum step lies 0.26 ± 0.05 V from that of the stack with no layer, for an unknown cause. So the zero of these shifts is unsure by about that much, and those from the blank were mostly more negative than the measured ones.", "threshold_shift_of_all_cells_V": {"mean": -0.599, "standard_error": 0.063, "cells": 122, "mean_from_the_stack_with_no_layer": -0.347}, "r2SCAN": {"vacuum_step_hafnia_less_silica_eV": -0.41, "slab_gap_eV": 0.667, "highest_filled_state_shares": {"Si": 0.0, "O": 0.96, "Hf": 0.04, "Ce": 0.0, "Sr": 0.0}, "lowest_empty_state_shares": {"Si": 0.0, "O": 0.04, "Hf": 0.0, "Ce": 0.96, "Sr": 0.0}, "threshold_shift_V": -0.983, "largest_force_left_eV_per_angstrom": 0.48, "dopants": {"Ce": {"effective_coordination_number": 5.4, "oxygen_bond_angstrom": 2.24, "share_of_its_oxygens_on_Si": 0.46, "share_of_its_oxygens_on_Hf": 0.46}, "Sr": {"effective_coordination_number": 6.23, "oxygen_bond_angstrom": 2.578, "share_of_its_oxygens_on_Si": 0.33, "share_of_its_oxygens_on_Hf": 0.58}}, "Si_O_Si_bridges": 42, "oxygens_on_one_Si": 12, "O_O_bonds": 0}, "structure_from_the_learned_potentials": {"cell_angstrom": [10.5, 10.5, 29.0], "elements": "Si O O O O O O O O O Si Si O Si O O O O O Si O O Si Si Si O O Si O O O O O Si Si Si Si O O O Si O Si O O Si O Si O O O O O O O Si Si O O Si O Si Si O O Si O O O O O Si Hf Hf O Hf Hf O O O Hf O Hf O O O O O O O O O O O Hf Hf O O O O O O O O O O O Hf O O O Hf O Hf Hf O Hf O O Hf O Hf Hf O O Hf O O Hf O O Hf Hf O Hf O O O Hf O Hf O O Hf O Ce Sr O O O O O O O Ce Ce O O O O O Ce Ce O Ce Sr", "tags": "0100100000001111101000011001101000111101010101101010101100100110000111101112121222122222222111221122211212211212121112121222111221112121111212211111111111111111111111", "positions_angstrom": [[1.001, 0.464, 6.077], [0.201, 6.56, 9.601], [0.733, 9.462, 5.45], [10.414, 1.648, 5.735], [2.715, 7.402, 9.794], [9.079, 9.995, 8.414], [3.467, 5.588, 7.289], [7.79, 6.24, 5.089], [2.524, 7.428, 5.464], [0.857, 7.606, 7.402], [3.625, 1.691, 6.54], [9.263, 5.832, 5.671], [2.142, 4.379, 17.601], [4.199, 7.937, 10.214], [6.104, 2.314, 12.21], [8.116, 3.821, 12.037], [6.012, 3.958, 18.006], [1.061, 4.887, 7.638], [0.744, 9.142, 9.755], [0.24, 6.236, 8.031], [2.949, 3.075, 7.027], [9.174, 3.035, 7.768], [0.988, 7.881, 5.799], [7.512, 5.201, 11.134], [2.358, 3.58, 10.765], [4.939, 6.402, 5.14], [7.831, 2.153, 5.711], [0.8, 1.324, 11.431], [8.271, 9.083, 12.946], [4.55, 7.909, 7.221], [4.772, 1.303, 10.331], [6.599, 3.22, 7.768], [0.977, 0.293, 7.682], [2.572, 4.368, 7.901], [7.579, 2.334, 11.531], [0.066, 10.362, 8.953], [7.47, 9.893, 11.833], [7.581, 9.246, 10.347], [10.41, 6.859, 5.079], [5.994, 5.446, 11.534], [3.802, 6.824, 6.256], [7.757, 2.294, 9.937], [9.294, 2.764, 6.145], [7.858, 4.788, 9.577], [5.089, 1.95, 5.873], [2.733, 4.212, 13.651], [3.057, 4.066, 9.402], [7.906, 3.385, 8.746], [0.88, 4.226, 10.732], [3.947, 0.714, 7.774], [2.183, 1.983, 10.892], [9.305, 6.053, 7.296], [10.462, 1.026, 10.062], [6.349, 5.993, 7.251], [3.165, 4.137, 12.061], [5.034, 1.082, 11.944], [7.565, 9.588, 8.744], [6.233, 4.165, 5.314], [6.269, 3.225, 15.604], [6.339, 5.727, 5.644], [6.504, 0.295, 8.519], [4.906, 0.337, 9.029], [1.191, 7.702, 10.276], [2.498, 0.951, 5.629], [7.126, 8.416, 7.726], [6.422, 2.822, 6.181], [9.533, 4.225, 5.419], [8.548, 6.323, 11.634], [5.445, 7.144, 9.496], [3.822, 1.087, 12.974], [4.383, 9.434, 9.637], [5.906, 7.376, 7.956], [1.816, 0.101, 19.766], [9.459, 2.756, 19.773], [4.626, 8.698, 18.001], [9.106, 6.979, 23.492], [5.562, 10.022, 19.226], [2.102, 8.233, 21.908], [5.07, 1.456, 18.822], [2.105, 0.258, 22.103], [3.855, 9.645, 22.392], [5.605, 8.233, 21.91], [7.77, 5.188, 18.313], [0.358, 5.829, 23.916], [3.855, 3.022, 23.863], [9.105, 5.506, 22.106], [0.355, 8.269, 23.865], [5.603, 2.982, 21.907], [7.351, 3.021, 23.862], [7.354, 8.271, 23.868], [3.856, 0.582, 23.916], [6.933, 5.77, 13.967], [7.605, 1.947, 19.636], [8.908, 2.11, 14.94], [3.855, 4.394, 22.392], [0.355, 9.644, 22.394], [3.948, 4.114, 20.246], [5.185, 0.557, 15.238], [0.356, 3.02, 23.861], [7.354, 0.582, 23.921], [2.105, 2.984, 21.907], [1.297, 7.576, 16.445], [9.219, 3.893, 18.097], [3.856, 5.831, 23.919], [0.521, 1.558, 19.425], [9.104, 8.233, 21.91], [5.607, 0.258, 22.102], [0.541, 9.443, 16.648], [1.07, 0.571, 15.478], [5.604, 5.508, 22.103], [6.339, 10.292, 17.312], [7.354, 9.644, 22.396], [9.576, 5.604, 14.205], [2.106, 6.978, 23.49], [5.854, 3.058, 19.841], [2.023, 9.606, 18.078], [3.15, 1.132, 14.894], [9.104, 0.257, 22.107], [7.309, 9.483, 20.141], [5.606, 1.729, 23.49], [4.047, 5.964, 18.285], [9.105, 1.729, 23.492], [5.604, 6.979, 23.492], [7.353, 5.832, 23.916], [3.183, 9.591, 15.371], [5.056, 9.112, 15.978], [0.336, 9.448, 20.318], [0.356, 0.581, 23.917], [2.106, 1.73, 23.49], [3.826, 2.284, 16.487], [8.538, 6.839, 19.06], [2.917, 7.596, 17.746], [7.354, 4.395, 22.392], [9.535, 9.347, 17.878], [0.356, 4.394, 22.391], [1.765, 6.799, 19.163], [7.353, 4.439, 20.243], [4.221, 7.788, 11.836], [9.042, 8.601, 19.653], [2.108, 5.508, 22.1], [5.705, 1.704, 16.793], [3.851, 8.272, 23.862], [9.104, 2.983, 21.908], [2.201, 4.928, 19.517], [0.965, 7.409, 11.84], [9.964, 0.636, 13.895], [0.283, 5.272, 16.402], [0.394, 4.28, 20.255], [8.109, 5.764, 16.392], [0.966, 0.009, 12.4], [8.22, 0.895, 11.996], [2.18, 2.881, 14.329], [5.909, 10.201, 12.122], [10.01, 8.924, 14.939], [4.184, 4.699, 16.688], [7.935, 3.975, 14.741], [1.682, 5.451, 13.799], [3.771, 10.04, 20.245], [10.472, 2.296, 12.444], [6.242, 8.183, 14.677], [4.119, 4.706, 14.366], [5.128, 6.436, 13.273], [10.442, 5.381, 12.178], [4.004, 7.096, 15.895], [8.298, 7.507, 14.562], [1.97, 8.024, 13.947]]}, "structure_after_r2SCAN": {"cell_angstrom": [10.5, 10.5, 29.0], "elements": "Si O O O O O O O O O Si Si O Si O O O O O Si O O Si Si Si O O Si O O O O O Si Si Si Si O O O Si O Si O O Si O Si O O O O O O O Si Si O O Si O Si Si O O Si O O O O O Si Hf Hf O Hf Hf O O O Hf O Hf O O O O O O O O O O O Hf Hf O O O O O O O O O O O Hf O O O Hf O Hf Hf O Hf O O Hf O Hf Hf O O Hf O O Hf O O Hf Hf O Hf O O O Hf O Hf O O Hf O Ce Sr O O O O O O O Ce Ce O O O O O Ce Ce O Ce Sr", "tags": "0100100000001111101000011001101000111101010101101010101100100110000111101112121222122222222111221122211212211212121112121222111221112121111212211111111111111111111111", "positions_angstrom": [[1.001, 0.464, 6.077], [0.291, 6.515, 9.611], [0.733, 9.462, 5.45], [10.414, 1.648, 5.735], [2.776, 7.415, 9.762], [9.079, 9.995, 8.414], [3.467, 5.588, 7.289], [7.79, 6.24, 5.089], [2.524, 7.428, 5.464], [0.857, 7.606, 7.402], [3.625, 1.691, 6.54], [9.263, 5.832, 5.671], [2.818, 4.23, 17.399], [4.249, 7.946, 10.231], [6.176, 2.344, 12.16], [8.301, 3.77, 12.027], [6.926, 3.865, 17.554], [1.061, 4.887, 7.638], [0.754, 9.127, 9.714], [0.24, 6.236, 8.031], [2.949, 3.075, 7.027], [9.174, 3.035, 7.768], [0.988, 7.881, 5.799], [7.801, 5.198, 11.178], [2.27, 3.392, 10.655], [4.939, 6.402, 5.14], [7.831, 2.153, 5.711], [0.859, 1.165, 11.474], [8.61, 9.191, 12.863], [4.55, 7.909, 7.221], [4.823, 1.309, 10.316], [6.599, 3.22, 7.768], [0.977, 0.293, 7.682], [2.572, 4.368, 7.901], [7.65, 2.352, 11.51], [0.059, 10.365, 8.954], [7.641, 9.938, 11.819], [7.648, 9.243, 10.348], [10.41, 6.859, 5.079], [6.302, 5.58, 11.542], [3.802, 6.824, 6.256], [7.748, 2.28, 9.915], [9.294, 2.764, 6.145], [8.011, 4.78, 9.594], [5.089, 1.95, 5.873], [3.007, 4.311, 13.602], [3.047, 4.007, 9.394], [7.906, 3.385, 8.746], [0.741, 3.919, 10.552], [3.947, 0.714, 7.774], [2.23, 1.799, 10.855], [9.305, 6.053, 7.296], [10.45, 0.983, 10.116], [6.349, 5.993, 7.251], [2.898, 4.089, 11.981], [5.159, 1.085, 11.904], [7.565, 9.588, 8.744], [6.233, 4.165, 5.314], [6.468, 3.31, 15.05], [6.339, 5.727, 5.644], [6.504, 0.295, 8.519], [4.916, 0.338, 9.019], [1.252, 7.711, 10.224], [2.498, 0.951, 5.629], [7.126, 8.416, 7.726], [6.422, 2.822, 6.181], [9.533, 4.225, 5.419], [8.9, 6.252, 11.724], [5.474, 7.147, 9.5], [3.92, 1.089, 12.913], [4.409, 9.441, 9.644], [5.906, 7.376, 7.956], [2.676, 0.111, 19.465], [10.331, 2.74, 19.398], [5.316, 8.611, 17.635], [9.987, 6.909, 23.134], [6.391, 9.904, 18.807], [2.983, 8.163, 21.55], [6.115, 1.344, 18.36], [2.986, 0.188, 21.744], [4.736, 9.575, 22.033], [6.486, 8.163, 21.552], [8.568, 5.227, 18.072], [1.239, 5.759, 23.557], [4.736, 2.952, 23.505], [9.986, 5.436, 21.748], [1.236, 8.199, 23.506], [6.484, 2.912, 21.548], [8.232, 2.951, 23.504], [8.235, 8.201, 23.509], [4.737, 0.512, 23.558], [7.342, 5.706, 13.967], [8.505, 1.924, 19.341], [8.608, 1.718, 15.233], [4.736, 4.324, 22.033], [1.236, 9.574, 22.036], [4.831, 4.043, 19.833], [5.675, 0.527, 14.864], [1.236, 2.95, 23.502], [8.235, 0.512, 23.563], [2.986, 2.914, 21.548], [1.909, 7.541, 16.185], [9.975, 3.917, 17.713], [4.737, 5.761, 23.56], [1.381, 1.547, 19.04], [9.985, 8.163, 21.552], [6.488, 0.188, 21.744], [1.244, 9.429, 16.428], [1.418, 0.617, 15.247], [6.485, 5.438, 21.745], [7.079, 10.08, 16.798], [8.235, 9.574, 22.038], [10.003, 5.222, 14.065], [2.987, 6.908, 23.132], [6.735, 2.97, 19.443], [2.748, 9.544, 17.811], [3.542, 1.194, 14.883], [9.985, 0.187, 21.749], [8.126, 9.402, 19.763], [6.486, 1.659, 23.132], [4.778, 5.893, 17.772], [9.986, 1.659, 23.133], [6.485, 6.909, 23.134], [8.234, 5.762, 23.558], [3.589, 9.677, 15.293], [5.581, 9.125, 15.635], [1.197, 9.447, 19.982], [1.236, 0.511, 23.559], [2.987, 1.66, 23.131], [4.569, 2.136, 16.391], [9.529, 6.788, 18.768], [3.587, 7.537, 17.386], [8.234, 4.325, 22.033], [10.265, 9.426, 17.64], [1.237, 4.324, 22.032], [2.56, 6.745, 18.864], [8.163, 4.416, 19.888], [4.274, 7.828, 11.849], [9.902, 8.575, 19.386], [2.989, 5.438, 21.742], [6.65, 1.535, 16.265], [4.732, 8.202, 23.503], [9.985, 2.913, 21.55], [3.029, 4.89, 19.268], [1.086, 7.402, 11.793], [10.005, 0.441, 13.957], [1.012, 5.236, 16.151], [1.227, 4.241, 19.914], [8.709, 5.942, 16.152], [1.022, -0.193, 12.353], [8.338, 0.953, 11.996], [2.618, 3.082, 14.554], [6.064, 10.218, 12.108], [10.426, 8.858, 14.804], [4.781, 4.345, 16.421], [8.347, 3.939, 14.747], [2.045, 5.604, 13.799], [4.662, 10.045, 19.863], [10.666, 2.116, 12.638], [6.772, 8.183, 14.349], [4.506, 4.725, 14.025], [5.473, 6.551, 13.312], [10.878, 5.299, 12.094], [4.57, 7.206, 15.358], [8.78, 7.364, 14.323], [2.38, 8.333, 13.566]]}, "run_times": ["melt and quench of 2 cells with the learned potential PET-MAD, 64 runs (166 atoms): 2,033 to 5,588 s each on 4 vCPUs (AMD EPYC, Intel Xeon).", "r²SCAN relaxation, 128 runs (166 atoms): 487 to 14,001 s each on 16 vCPUs (AMD EPYC, Intel Xeon).", "HSE06 single point, 4 runs (166 atoms): 531 to 1,068 s each on 16 vCPUs (AMD EPYC, Intel Xeon)."]}